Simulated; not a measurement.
{"formula": "MnZrO4", "space_group": "P2/c", "property": "relaxed structure and formation energy", "method": {"name": "r²SCAN+U (U = 1.7 eV on Mn)", "program": "dft", "known_error": "On oxides and halides with a U in our tests, it missed measured formation enthalpies by 0.03 eV per atom and volumes by 1% on average. Its competing phases and elements may have used one too. Put on one zero, their energies agreed within 0.13 meV per atom in nine of ten, but about one magnetic run in fifty ended in another state."}, "notes": ["A learned potential took the relaxation's first steps, and DFT finished it. No distortion of lower symmetry was looked for, except any that an order of spins or orbitals brings, so the crystal may be unstable against one.", "The hull is built from a list of measured and predicted phases of these elements, in the same method. Most of those were relaxed by a learned potential and then loosely by DFT, which in a few left the potential's cell as it was.", "The energies of the metals with a U, and of O₂, F₂ and Cl₂, each have a shift that is fitted to measured formation enthalpies.", "A label such as O1 counts that element's sites, in the structure's order.", "The formation energy is relative to Mn's fitted energy, ω-Zr (not its usual form) and O₂'s fitted energy.", "Our list of phases has no other structure of this formula, so none was compared.", "Its gap is called direct or indirect in the zone of the magnetic cell, which is twice as large as the crystal's primitive cell and folds its bands.", "In our tests on oxides, the gap in r²SCAN with a U missed measured ones by 0.5 eV on average, and was about as often too wide as too narrow.", "r²SCAN+U can choose the wrong magnetic order, or give one to a crystal that really has none."], "structure": {"cell": {"a": 4.779, "b": 5.204, "c": 5.04, "beta": 98.84}, "sites": [["Mn", "2e", 0, 0.1634, 0.25], ["Zr", "2f", 0.5, 0.719, 0.25], ["O", "4g", 0.2313, 0.0794, 0.9832], ["O", "4g", 0.2571, 0.4055, 0.402]], "relaxed_in": "r²SCAN+U (U = 1.7 eV on Mn)", "before_relaxation": {"source": "a calculated one from the Alexandria database", "space_group": "P2/c", "cell": {"a": 4.859, "b": 5.269, "c": 5.117, "beta": 98.82}, "sites": [["Mn", "2e", 0, 0.1646, 0.25], ["Zr", "2f", 0.5, 0.7184, 0.25], ["O", "4g", 0.2347, 0.0759, 0.985], ["O", "4g", 0.2579, 0.409, 0.4044]]}}, "values": {"formation_energy_eV_per_atom": -2.794, "energy_above_hull_meV_per_atom": 44, "band_gap_eV": 1.92, "gap_is_direct": false, "least_direct_gap_eV": 2.11, "density_g_per_cm3": 5.64, "volume_Å3_per_atom": 10.32, "magnetic_order": "antiferromagnetic", "kind_of_order_is_decided_in_this_method": true, "net_moment_μB_per_formula_unit": 0.0, "dimensions_of_bonding": 3, "is_polar": false, "nearest_neighbours_Å": {"Mn–O": 1.84, "Zr–O": 2.05}, "neighbours": {"Mn": "6 O (2 at 1.84, 2 at 1.92 and 2 at 1.95 Å) [MnO₆ octahedron, angles 76 to 106°]", "Zr": "8 O (6 at 2.05 to 2.21 and 2 at 2.54 Å)", "O1": "2 Mn at 1.92 and 1.95 Å and 2 Zr at 2.14 and 2.54 Å", "O2": "1 Mn at 1.84 Å and 2 Zr at 2.05 and 2.21 Å"}, "shortest_distances_of_other_pairs_Å": {"Mn–Mn": 3.04, "Mn–Zr": 3.25, "Zr–Zr": 3.4}, "lowest_mixture_of_other_formulas": [{"formula": "MnO2", "space_group": "P4_2/mnm", "share_of_atoms": 0.5, "formation_energy_eV_per_atom": -1.836, "structure_is_from": "the Materials Project"}, {"formula": "ZrO2", "space_group": "P2_1/c", "share_of_atoms": 0.5, "formation_energy_eV_per_atom": -3.841, "structure_is_from": "the Materials Project"}], "energy_above_that_mixture_meV_per_atom": 44}, "notes_on_the_results": {"notes": ["Through its 6 O, Mn shares edges with 2 Mn and 4 Zr, and corners with 4 Zr. Through its 8 O, Zr shares edges with 4 Mn and 4 Zr, and corners with 4 Mn.", "Occupations of the d shells' natural orbitals, out of 1 for each spin, with U = 1.7 eV on Mn: Mn, majority 0.99 × 3, 0.48, 0.46 and minority 0.33, 0.30, 0.14 × 2, 0.13."]}, "run_times": {"relaxation_and_ground_state": ["The learned potential PET-OMat, first guess at the structure, which DFT may not use (12 atoms): 8 s on 4 vCPUs (AMD EPYC).", "r²SCAN+U single point, 9 runs (12 atoms): from 7 s (90 k-points, light settings) to 15 s (90 k-points, spin-polarised, light settings) on 4 vCPUs (AMD EPYC), summing to 1.8 min.", "r²SCAN+U single point, 12 runs (spin-polarised): from 7 s (24 atoms, 45 k-points, light settings) to 21 s (24 atoms, 168 k-points) on 16 vCPUs (AMD EPYC), summing to 2.1 min.", "r²SCAN+U relaxation, 2 runs (spin-polarised): 11 s (24 atoms, 40 k-points, 5 steps) and 13 s (12 atoms, 90 k-points, 6 steps) on 16 vCPUs (AMD EPYC).", "r²SCAN+U single point with band energies, 2 runs (24 atoms, 168 k-points, spin-polarised): 19 s (bands at 17 k-points) and 32 s (bands at 93 k-points) on 16 vCPUs (AMD EPYC).", "Together these used 61 vCPU-minutes."]}}